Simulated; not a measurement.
{"material": "amorphous B₀.₆La₀.₄O₀.₉₁N₀.₃₉ on monolayer WSe₂", "family": "amorphous insulators on monolayer channels", "design": {"channel": "WSe2", "host": "B", "guest": "La", "share": 0.4, "nitrogen": 0.3}, "what": "one cell of amorphous B₀.₆La₀.₄O₀.₉₁N₀.₃₉", "formula": "La20B30N20O45", "method": "Quenched from the melt with the learned potential PET-MAD, which also gave the vibrations, and relaxed with its cell in r²SCAN (our DFT code). The gap with vibrations is from one snapshot, so its difference from the gap at rest is noisy. A gap is at Γ. It passes over one filled level for every 20 anions, and up to as many empty ones that are spread over fewer than ten atoms. The optical permittivity is from r²SCAN in VASP.", "check_against_measurements": {"summary": "This method failed its check, against 20 barriers for holes by photoemission on MoS₂ and WS₂ of one or more layers. A change of insulator was 1.31 eV off (root mean square), where 0.5 was allowed and predicting no change gives 1.28. The values were 1.0 eV off, and the worst, one each of TiO₂ and ZnO, 2.5 eV. Three changes of channel on silica were 0.95 eV off, against 0.57. Six conduction edges by internal photoemission were from 0.4 eV too low to 1.4 eV too high. These figures are from before hydrogen was tethered to the anions in the melt. The channel's gap, which the barrier for electrons subtracts, is unchecked, as are the density, the permittivity and the bonds.", "properties": {}}, "caveats": ["By our own rule, a cell is partly crystallised if its cations' strongest Bragg peak is over half a perfect crystal's. Glassy ones have 0.15 to 0.4 of it, and some lie between.", "The hybrid's gaps of these glasses can miss those of real films by about 2 eV either way. Silica's is 9.9 eV against a measured 8.9 (Afanas'ev and Stesmans, 2000)."], "quench_ps": 15.0, "partly_crystallised": false, "density_g_cm3": 4.619, "optical_permittivity_zz": 3.876, "gap_ev": {"r2scan": 3.456, "hse06": 4.407, "dielectric_dependent_pbe0": 5.218, "dielectric_dependent_pbe0_with_vibrations": 5.149}, "cations": {"B": {"anions_around": 2.967, "median_bond_angstrom": 1.403}, "La": {"anions_around": 7.6, "median_bond_angstrom": 2.574}}, "largest_force_left_ev_angstrom": 0.026, "structure_from_learned_potential": {"lattice_angstrom": [[11.444, 0.0, 0.0], [0.0, 11.444, 0.0], [0.0, 0.0, 11.444]], "sites_fractional": [["N", 0.8951, 0.7922, 0.219], ["O", 0.0343, 0.4712, 0.1296], ["La", 0.4593, 0.831, 0.6099], ["N", 0.4813, 0.265, 0.084], ["B", 0.9228, 0.2175, 0.9408], ["B", 0.7477, 0.7272, 0.611], ["B", 0.5769, 0.047, 0.5298], ["B", 0.5322, 0.3835, 0.1082], ["N", 0.9984, 0.5809, 0.944], ["La", 0.4893, 0.1887, 0.7262], ["O", 0.8663, 0.2931, 0.0171], ["B", 0.2473, 0.0833, 0.2223], ["La", 0.8847, 0.1507, 0.3756], ["O", 0.4464, 0.47, 0.1126], ["B", 0.7986, 0.741, 0.1519], ["La", 0.4484, 0.9163, 0.2388], ["B", 0.3231, 0.7438, 0.0795], ["O", 0.4248, 0.5695, 0.3663], ["O", 0.5722, 0.9687, 0.4401], ["B", 0.4197, 0.2042, 0.1756], ["O", 0.9578, 0.6844, 0.7221], ["B", 0.9022, 0.6563, 0.98], ["O", 0.7726, 0.7725, 0.724], ["B", 0.4695, 0.2561, 0.9579], ["O", 0.5836, 0.2384, 0.9089], ["O", 0.1383, 0.9167, 0.9803], ["B", 0.3033, 0.6377, 0.7165], ["La", 0.1283, 0.7479, 0.8581], ["O", 0.9903, 0.6193, 0.3072], ["O", 0.5234, 0.7576, 0.7939], ["N", 0.6541, 0.405, 0.113], ["O", 0.3603, 0.0046, 0.5704], ["O", 0.5979, 0.0099, 0.6452], ["B", 0.5131, 0.6362, 0.7971], ["O", 0.4401, 0.7416, 0.1031], ["O", 0.7319, 0.6143, 0.3562], ["N", 0.2941, 0.1946, 0.1844], ["O", 0.8458, 0.0736, 0.1954], ["O", 0.8895, 0.2044, 0.8281], ["B", 0.4313, 0.9933, 0.9713], ["La", 0.5769, 0.606, 0.1896], ["B", 0.2752, 0.0616, 0.6284], ["La", 0.6545, 0.8125, 0.9506], ["La", 0.3563, 0.2069, 0.4197], ["N", 0.6843, 0.7954, 0.1617], ["O", 0.4184, 0.0219, 0.8575], ["O", 0.3572, 0.4747, 0.5381], ["N", 0.5051, 0.1503, 0.2567], ["B", 0.0574, 0.4962, 0.0147], ["O", 0.8452, 0.4664, 0.4367], ["La", 0.7044, 0.4147, 0.8905], ["B", 0.0804, 0.9776, 0.6806], ["La", 0.6796, 0.1491, 0.0898], ["O", 0.6983, 0.2613, 0.712], ["N", 0.5649, 0.5629, 0.8813], ["O", 0.5229, 0.335, 0.3626], ["O", 0.5513, 0.1655, 0.5182], ["O", 0.6483, 0.7547, 0.5601], ["B", 0.3525, 0.4852, 0.4171], ["B", 0.944, 0.6362, 0.6093], ["O", 0.9918, 0.3047, 0.2956], ["La", 0.3532, 0.4843, 0.9283], ["O", 0.5186, 0.4046, 0.6449], ["B", 0.9349, 0.9638, 0.5406], ["O", 0.5345, 0.979, 0.0311], ["O", 0.6985, 0.2331, 0.3243], ["N", 0.9683, 0.9511, 0.6624], ["O", 0.0175, 0.1517, 0.9834], ["La", 0.0782, 0.4607, 0.4124], ["O", 0.1307, 0.337, 0.5744], ["N", 0.3038, 0.7493, 0.3473], ["N", 0.0942, 0.81, 0.3096], ["B", 0.0625, 0.8981, 0.3789], ["B", 0.9899, 0.7322, 0.2736], ["O", 0.2749, 0.6809, 0.9901], ["O", 0.0315, 0.5672, 0.5784], ["B", 0.8071, 0.5797, 0.442], ["O", 0.8195, 0.9796, 0.5148], ["N", 0.8358, 0.6574, 0.5471], ["O", 0.2774, 0.7508, 0.6988], ["La", 0.9364, 0.9522, 0.0646], ["B", 0.8722, 0.743, 0.7875], ["B", 0.5772, 0.2386, 0.3127], ["La", 0.6655, 0.3563, 0.5074], ["B", 0.18, 0.2603, 0.6517], ["B", 0.2183, 0.7906, 0.2716], ["B", 0.8113, 0.2984, 0.6792], ["N", 0.1889, 0.0015, 0.7033], ["N", 0.0184, 0.9795, 0.4461], ["N", 0.3699, 0.272, 0.8887], ["La", 0.2198, 0.1174, 0.8863], ["B", 0.2126, 0.9324, 0.0802], ["O", 0.1349, 0.2588, 0.7634], ["N", 0.2797, 0.187, 0.6244], ["B", 0.4091, 0.6923, 0.3582], ["N", 0.8865, 0.7664, 0.9078], ["N", 0.424, 0.59, 0.7047], ["O", 0.2875, 0.0294, 0.3192], ["O", 0.8516, 0.2412, 0.5805], ["N", 0.819, 0.6378, 0.074], ["B", 0.437, 0.4886, 0.6299], ["La", 0.8432, 0.4596, 0.2044], ["O", 0.277, 0.4158, 0.3598], ["O", 0.1586, 0.0309, 0.1534], ["O", 0.7694, 0.0005, 0.9428], ["La", 0.7249, 0.8316, 0.3735], ["O", 0.8423, 0.4093, 0.7156], ["O", 0.5159, 0.75, 0.3529], ["La", 0.1025, 0.2778, 0.1274], ["La", 0.0468, 0.4409, 0.7568], ["La", 0.7888, 0.0518, 0.7396], ["O", 0.1403, 0.4215, 0.9637], ["O", 0.221, 0.5663, 0.7697], ["O", 0.3302, 0.9875, 0.0428], ["N", 0.2478, 0.8242, 0.1505]]}, "structure_after_r2scan": {"lattice_angstrom": [[11.54, -0.506, -0.111], [-0.506, 11.254, -0.235], [-0.111, -0.235, 11.386]], "sites_fractional": [["N", 0.9029, 0.7784, 0.2138], ["O", 0.0357, 0.4914, 0.1213], ["La", 0.4716, 0.8253, 0.588], ["N", 0.4828, 0.2438, 0.0811], ["B", 0.9275, 0.2298, 0.9714], ["B", 0.7584, 0.7426, 0.6069], ["B", 0.5843, 0.0545, 0.5227], ["B", 0.5268, 0.3725, 0.1051], ["N", 0.003, 0.584, 0.9284], ["La", 0.4864, 0.1778, 0.7224], ["O", 0.8532, 0.2823, 0.0489], ["B", 0.2385, 0.0744, 0.2242], ["La", 0.8783, 0.1638, 0.376], ["O", 0.4379, 0.4496, 0.1028], ["B", 0.8063, 0.7198, 0.1406], ["La", 0.4416, 0.9186, 0.245], ["B", 0.3172, 0.7339, 0.0815], ["O", 0.4119, 0.5706, 0.3579], ["O", 0.5793, 0.9744, 0.4297], ["B", 0.4153, 0.1927, 0.1748], ["O", 0.9613, 0.714, 0.7247], ["B", 0.9091, 0.6526, 0.9709], ["O", 0.7792, 0.7897, 0.7246], ["B", 0.4707, 0.252, 0.9542], ["O", 0.5823, 0.2435, 0.9063], ["O", 0.1325, 0.8992, 0.9787], ["B", 0.3071, 0.6217, 0.697], ["La", 0.1493, 0.7479, 0.8337], ["O", 0.9921, 0.6162, 0.3172], ["O", 0.5298, 0.7575, 0.7729], ["N", 0.6462, 0.4095, 0.1165], ["O", 0.3716, 0.9951, 0.6006], ["O", 0.6078, 0.019, 0.637], ["B", 0.517, 0.6346, 0.7794], ["O", 0.4287, 0.7259, 0.12], ["O", 0.7336, 0.6154, 0.3578], ["N", 0.29, 0.1853, 0.1803], ["O", 0.8179, 0.0431, 0.2194], ["O", 0.9071, 0.2358, 0.853], ["B", 0.4264, 0.9859, 0.9787], ["La", 0.5696, 0.5984, 0.1994], ["B", 0.2751, 0.0433, 0.6392], ["La", 0.6529, 0.8074, 0.9434], ["La", 0.3537, 0.2136, 0.4246], ["N", 0.6961, 0.7723, 0.1468], ["O", 0.4115, 0.023, 0.869], ["O", 0.3504, 0.4528, 0.5171], ["N", 0.4954, 0.1495, 0.2613], ["B", 0.0598, 0.5092, 0.0059], ["O", 0.8436, 0.471, 0.4354], ["La", 0.7086, 0.4394, 0.9078], ["B", 0.0812, 0.9823, 0.6851], ["La", 0.6754, 0.1486, 0.0875], ["O", 0.6981, 0.2656, 0.7126], ["N", 0.5673, 0.572, 0.8697], ["O", 0.5266, 0.3446, 0.3603], ["O", 0.5527, 0.1699, 0.5145], ["O", 0.6669, 0.7722, 0.5474], ["B", 0.3394, 0.4795, 0.3997], ["B", 0.9404, 0.642, 0.6222], ["O", 0.0003, 0.3175, 0.2983], ["La", 0.3557, 0.4864, 0.9127], ["O", 0.5021, 0.3854, 0.629], ["B", 0.9345, 0.9866, 0.5375], ["O", 0.5309, 0.9676, 0.0338], ["O", 0.6963, 0.2451, 0.323], ["N", 0.9693, 0.9839, 0.659], ["O", 0.0222, 0.1738, 0.0157], ["La", 0.0732, 0.4674, 0.4373], ["O", 0.1332, 0.321, 0.5764], ["N", 0.3024, 0.7516, 0.3528], ["N", 0.0983, 0.8138, 0.3183], ["B", 0.0658, 0.9077, 0.3812], ["B", 0.9932, 0.7278, 0.2773], ["O", 0.2796, 0.6834, 0.9752], ["O", 0.0203, 0.5652, 0.6031], ["B", 0.8088, 0.5856, 0.4431], ["O", 0.8208, 0.0056, 0.5142], ["N", 0.8385, 0.6622, 0.5523], ["O", 0.2888, 0.7336, 0.6716], ["La", 0.933, 0.9529, 0.0736], ["B", 0.8748, 0.7605, 0.7918], ["B", 0.575, 0.2444, 0.3118], ["La", 0.6667, 0.3665, 0.5119], ["B", 0.1792, 0.2416, 0.6503], ["B", 0.216, 0.7871, 0.2773], ["B", 0.8051, 0.3211, 0.6856], ["N", 0.1906, 0.9765, 0.7164], ["N", 0.0088, 0.9884, 0.4364], ["N", 0.372, 0.2742, 0.8878], ["La", 0.2195, 0.1167, 0.9065], ["B", 0.2039, 0.9134, 0.0824], ["O", 0.1384, 0.237, 0.7633], ["N", 0.2708, 0.1676, 0.6165], ["B", 0.4034, 0.6953, 0.3539], ["N", 0.8809, 0.767, 0.9149], ["N", 0.4246, 0.5756, 0.6897], ["O", 0.2777, 0.0295, 0.325], ["O", 0.8624, 0.2689, 0.5952], ["N", 0.8273, 0.6153, 0.061], ["B", 0.4295, 0.4708, 0.6146], ["La", 0.8494, 0.456, 0.2049], ["O", 0.2553, 0.4135, 0.3361], ["O", 0.1517, 0.0087, 0.1553], ["O", 0.7738, 0.0076, 0.9414], ["La", 0.7389, 0.8459, 0.3561], ["O", 0.8331, 0.4348, 0.7305], ["O", 0.5136, 0.7555, 0.3554], ["La", 0.1408, 0.3256, 0.1497], ["La", 0.0401, 0.412, 0.7613], ["La", 0.7955, 0.0712, 0.7419], ["O", 0.1433, 0.4341, 0.9616], ["O", 0.2241, 0.5503, 0.7529], ["O", 0.3287, 0.9751, 0.0517], ["N", 0.2391, 0.8076, 0.1522]]}, "run_times": ["r²SCAN and HSE06 on the channel in our DFT code, 2 runs (3 to 12 atoms): 24 to 45 s each on 16 vCPUs (AMD EPYC, Intel Xeon).", "melt, quench and vibrations of the glass with PET-MAD, 6 runs (115 atoms): 1,435 to 3,580 s each on 4 vCPUs (AMD EPYC, Intel Xeon).", "r²SCAN relaxation of the glass in our DFT code, 6 runs (115 atoms): 233 to 1,239 s each on 16 vCPUs (AMD EPYC, Intel Xeon).", "levels of the glass in our DFT code, once with HSE06 and twice with dielectric-dependent PBE0, 6 runs (115 atoms): 185 to 329 s each on 16 vCPUs (AMD EPYC).", "melt and quench of the film with PET-MAD, 16 runs (150 atoms): 1,401 to 4,315 s each on 4 vCPUs (AMD EPYC, Intel Xeon).", "relaxation of the sheet on the film with PET-MAD and D3, 16 runs (186 atoms): 376 to 852 s each on 4 vCPUs (AMD EPYC, Intel Xeon).", "r²SCAN+rVV10 relaxation of the stack in our DFT code, 16 runs (186 atoms): 89 to 483 s each on 16 vCPUs (AMD EPYC, Intel Xeon)."]}